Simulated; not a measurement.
{"formula": "CrPt9Al2", "space_group": "P4/mmm", "property": "magnetic ground state among collinear orders", "method": {"name": "r²SCAN", "program": "dft", "known_error": "On metals of V to Ni other than oxides and halides in our tests, it told rightly whether a magnet has a net moment or is an antiferromagnet in 82 of 96, made strong magnets' net moments 14% too large on average, and gave moments to 13 of 22 that have no magnetic order. Its competing phases and elements may have used any of our builds. Put on one zero, their energies agreed within 0.13 meV per atom in nine of ten, but about one magnetic run in fifty ended in another state."}, "notes": ["The moments are spins alone, and a site's is that within a sphere whose radius is about 0.4 of its atom's shortest bond.", "A label such as Pt3 counts that element's sites, in the structure's order.", "The values with spin–orbit coupling rest on a further run, with no atom moved and the spins started along c. All the others leave it out.", "r²SCAN puts the magnetic metals Cr, Fe and Co too low in energy beside many of their compounds, so one that has been made can seem unstable, most of all where that element is among its competing phases.", "Plain r²SCAN's moments in the antiferromagnetic metals that we tested were about right where the measured ones are large, but 1 to 2 μB too high where those are about 2 μB or less. Plain r²SCAN also gives moments, small or large, to many metals that have no magnetic order."], "caution": "Some of these results are doubtful; see the notes after them.", "values": {"magnetic_order": "antiferromagnetic", "kind_of_order_is_decided_in_this_method": true, "net_moment_μB_per_formula_unit": 0.0, "site_moments_μB": {"Cr": [3.14, -3.14], "Pt3": [0.03, -0.03], "Pt4": [0.03, -0.03]}, "with_spin_orbit": {"sizes_of_spin_moments_μB": {"Cr": 3.12}}, "without_it_on_the_same_k_points": {"sizes_of_spin_moments_μB": {"Cr": 3.13}}, "list_of_orders": [{"order": "the ground state's order (spins opposed in none of the Cr–Cr pairs at 3.89 Å and all at 11.68 Å)", "energy_meV_per_magnetic_atom": -1.0}, {"order": "parallel spins", "energy_meV_per_magnetic_atom": 0}, {"order": "spins opposed in 1/4 of the Cr–Cr pairs at 3.89 Å and none at 11.68 Å", "energy_meV_per_magnetic_atom": 8.2}, {"order": "spins opposed in half of the Cr–Cr pairs at 3.89 Å and all at 11.68 Å", "energy_meV_per_magnetic_atom": 73}, {"order": "spins opposed in all of the Cr–Cr pairs at 3.89 Å and none at 11.68 Å", "energy_meV_per_magnetic_atom": 88}]}, "structure": {"cell": {"a": 3.894, "c": 11.678}, "sites": [["Cr", "1a", 0, 0, 0], ["Pt", "1c", 0.5, 0.5, 0], ["Pt", "2e", 0, 0.5, 0.5], ["Pt", "2h", 0.5, 0.5, 0.3342], ["Pt", "4i", 0, 0.5, 0.1681], ["Al", "2g", 0, 0, 0.3339]], "relaxed_in": "r²SCAN", "starting_structure": "a calculated one from the Alexandria database"}, "ground_state": {"method": "r²SCAN", "program": "dft", "energy_above_hull_meV_per_atom": 17}, "notes_on_the_results": {"notes": ["By their coarse meshes of k-points, the list's energies can be several meV off.", "Spins are parallel out to 11.01 Å, and opposed in 1/3 of the Cr–Cr pairs at 11.68 Å and in half at 12.31 Å. The spins form alternating (001) layers, 11.7 Å apart.", "This is the lowest state found from seven collinear starts. The list's distances and energies, per Cr, are from rougher runs with fewer k-points, on the structure relaxed from parallel spins. With the full k-points, and relaxed only where that promised a gain, this state lies 5.2 meV per Cr below parallel spins. Relaxing this order promised next to no gain, so its structure is the one to which the parallel start relaxed. The list leaves out further states, from +74 up.", "By our own fit to the orders' energies, the couplings compete. So a non-collinear order, which this search leaves out, may be lower."]}}